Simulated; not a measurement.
{"subject": "AlSb with Ge on 6.25% of the Sb sites (1.1×10²¹ cm⁻³)", "series": ["Dopants on 6.25% of the Sb sites of AlSb (1.1×10²¹ cm⁻³)", "Ge on Sb in AlSb"], "host": {"name": "AlSb", "space_group": "F-43m", "conventional_vectors_ang": {"a": [6.158, 0.0, 0.0], "b": [0.0, 0.0, 6.158], "c": [0.0, -6.158, 0.0]}, "about": "Its lattice was relaxed beforehand in our DFT code, with r²SCAN+rVV10.", "conduction_edge_at": "0.88 of the way from Γ to X", "valence_edge_at": "Γ"}, "cell": {"about": "One neutral dopant in a periodic cell with the undoped lattice, so the dopants form an ordered array, all of them substitutional, with no pairs, clusters or compensating defects. It doesn't show whether so much can be dissolved, or how much of it would be active in a real sample. In particular, one neutral dopant can't form a negative DX centre by taking another's electron.", "formula": "Al16Sb15Ge", "nearest_dopants_apart_ang": 10.7, "vectors_ang": [[-6.158, 6.158, 6.158], [6.158, -6.158, 6.158], [6.158, 6.158, -6.158]]}, "structure": {"method": "r²SCAN in VASP 6.6.1 (our patched build), on a k-mesh of 3×3×3, through Γ, with our own optimiser. PBEsol first relaxed 6 starts with no symmetry in a cell of 64 atoms: the dopant on its site, with its neighbours moved out or in, with a bond broken in either of two ways, and shaken. r²SCAN then relaxed the lowest few there, each with the symmetry that it nearly had, and the best once more with no symmetry and a bond stretched. The lowest, and up to three others that might be lower at this concentration, were then relaxed in this cell. A form with less symmetry is taken only if it's lower by about 0.03 eV. In r²SCAN, a dopant whose valence differs from the replaced atom's began with a moment, and unless one is given lost it, or was lower without it. A hybrid's own relaxation, which wasn't run, might trap a carrier that this leaves free.", "site": "Sb site, beside 4 Al", "point_group": "-43m", "keeps_the_site's_symmetry": true, "dopant's_move_ang": 0.0, "bonds_ang": ["Al 2.481", "Al 2.481", "Al 2.481", "Al 2.481"], "the_replaced_atom's_bonds_ang": ["Al 2.667", "Al 2.667", "Al 2.667", "Al 2.667"], "atoms_near_the_dopant_ang": ["Ge 0.000 0.000 0.000", "Al -1.432 1.432 1.432", "Al -1.432 -1.432 -1.432", "Al 1.432 1.432 -1.432", "Al 1.432 -1.432 1.432"]}, "lattice_strain": {"method": "r²SCAN in VASP 6.6.1 (our patched build): the doped cell's stress, less the undoped cell's and corrected for the plane waves' cutoff and the forces left on its atoms, over the host's stiffness. This is the strain that would free the cell, to first order, averaged over the dopant's orientations. It includes the free carriers' own effect. The bands below are at the undoped lattice, and the gap's further change is the undoped host's under this strain, in r²SCAN.", "known_error": "Against measured lattices, for 17 dopants in Si, Ge, diamond, GaAs, GaSb and two oxides, the median error in the strain over the dopants' density was 0.25 Å³, or 9%, with every sign right, which passed our check. In those oxides, Nb's in SrTiO₃ was 1% too large, and Sn's in In₂O₃ 37% too small. It has no layered host.", "mean_linear_strain_percent": -0.438, "linear_strain_over_the_dopants'_density_ang3": -4.09, "gap's_further_change_eV": -0.018}, "bands": {"method": "Each method is a self-consistent run in VASP 6.6.1 (our patched build) on the structure above, with a Gaussian smearing of 0.08 eV and no spin–orbit coupling. Our own script unfolds its orbitals by projecting them on the host's Bloch states. A doped cell's band edge is where most of the weight of the host's edge state has gone, so the dopant's own states may lie in the gap beyond it. Where the dopant splits degenerate states, an edge or valley is the mean of those that fold onto one k-point of the cell. Changes are from the same cell with no dopant, and an edge's own shift is against the mean potential at the cores of the host's atoms beyond the dopant's neighbours. A share on an atom is that of the weight within all the atoms' spheres. Carriers count as free where over half of their orbital (or 35%, if that gives a whole number of them) lies on the host's few states nearest the edge, or nearly all on its nearest dozen, and the edge itself holds some. Two filled orbitals that share one such state evenly count as one. The plane waves reach 430 eV, with the PAW files Al_GW, Ge_d_GW and Sb_GW. The undoped host's Fermi surface for that many carriers comes from fine k-meshes of its primitive cell, in the same method, at 0 K, and gives the rigid bands' values. The unfolded band's shift and slope at 4 pairs of k-points then give the values with the dopant, and those with the same carriers in a uniform background in its place. Those points lie away from the array's Bragg planes, on HSE06's surface for the nearest of 0.5, 1, 2 or 3 carriers in the cell. An ordered array also slows an orbital just by mixing in the host's states that it folds nearby, as a random alloy wouldn't. So the slope is divided by that which the same mixture of up to 14 of the nearest would have in the rigid bands. The Fermi level and the edges keep the array's repulsion between those states, except among nearly level ones, whose mean is taken. The optical mass is ne²/ε₀ωp², with ωp unscreened, so a measured plasma edge lies lower by about √ε∞. It has no enhancement by phonons. None of these functionals has the carriers' dynamical screening, which narrows a real doped crystal's gap, and only the hybrid has part of their exchange. The array folds host states near the valence edge onto each other, and the dopant's self-consistent potential mixes them. The scattering potential is the root-mean-square matrix element between those that first become nearly level, about 0.22 eV from the edge and 0.72 Å⁻¹ apart, times the cell's volume. Where a second band is nearly level at the same wavevector, the mean includes the element with it too, which may be zero by symmetry. In the Born approximation the rate of scattering between them goes as its square. It isn't a mobility, and says nothing of scattering between other states. It's left out where the dopant mixes them strongly with further levels.", "known_error": "The masses missed our check against measured plasma energies: for 10 pairs of host and dopant, HSE06's median error was 32%, and the meta-GGAs' 19 to 34%. In HSE06, Mo in In₂O₃ got no mass, and counts as a miss. P in Ge was within 1%, Sn in In₂O₃ about 10% too light, C in GaAs 45% too heavy, and Nb in SrTiO₃ 65% too light. Two labs' masses for Al in ZnO themselves differ by a factor of 1.8. The rise of the absorption edge, or of the Fermi level over the valence edge, missed our check: for 10 donors in oxides and GaN, HSE06's was always above the measured one, by a median of 0.24 eV, or 82%, and the meta-GGAs' by 0.23 to 0.29 eV. It had the right order in 39 of the 41 pairs of one lab's samples that differ by over 0.05 eV. The gap's narrowing by carriers missed our check: for Si in β-Ga₂O₃ and Zn in GaAs, HSE06 gave only about 12% of that inferred from measurements, and the meta-GGAs about 5%. In our tests on F in ZnO and Al in Si, a cutoff of 620 eV with finer grids moved the meta-GGAs' change of gap, Fermi level and mass by at most 1%. For Al in 54 atoms of Si, a finer k-mesh moved HSE06's by 3%, 1% and under 1%. The array's shape matters. For 147 dopants in two shapes of cell, scaled to one concentration, r²SCAN's change of gap differed by a median of 0.012 eV (28% of it), and for one in ten by over 0.04 eV, or more than its own size. Between two shapes of cell, for 120 donors and acceptors in r²SCAN, the dopant's effect on the Fermi level differed by a median of 0.006 eV (2% of its depth), and for one in ten by over 0.04 eV (9%). Its effect on the mass differed by under 4% of the mass for nine in ten.", "HSE06, a screened hybrid": {"k_mesh": "2×2×2, shifted off Γ", "spin": "It was run without spin.", "outcome": "Each dopant gives 1 free hole to the host's valence band, or 1.1×10²¹ cm⁻³.", "undoped_gap_eV": 1.738, "gap_change_eV": -0.072, "conduction_edge": {"shift_eV": 0.069, "weight_kept_percent": 100, "on_the_dopant_percent": 1.5}, "valence_edge": {"shift_eV": 0.141, "weight_kept_percent": 99, "on_the_dopant_percent": 5.6}, "next_valleys": [{"band": "conduction", "at": "L", "from_the_edge_when_undoped_eV": 0.191, "change_eV": -0.013}, {"band": "conduction", "at": "Γ", "from_the_edge_when_undoped_eV": 0.524, "change_eV": -0.045}], "free_holes": {"with_the_dopant": {"fermi_level_below_the_valence_edge_eV": 0.273, "fermi_level_below_the_conduction_edge_eV": 1.94, "optical_mass_in_electron_masses": 0.426, "unscreened_plasma_energy_eV": 1.86}, "undoped_in_a_uniform_background": {"gap_change_eV": 0.01, "fermi_level_below_the_valence_edge_eV": 0.28, "optical_mass_in_electron_masses": 0.431, "unscreened_plasma_energy_eV": 1.85}, "undoped_with_rigid_bands": {"fermi_level_below_the_valence_edge_eV": 0.277, "optical_mass_in_electron_masses": 0.431, "unscreened_plasma_energy_eV": 1.85, "states_at_the_fermi_level_per_eV_cm3": 6.1e+21}}, "band_at_the_fermi_surface": {"slope_over_the_undoped_band's": 1.01, "at_each_pair_of_k_points": [1.02, 1.02, 1.01, 1.01], "with_only_the_seven_nearest_put_down_to_the_array": 1.01, "with_the_array's_own_slowing": 0.99, "weight_kept_percent": 95, "on_the_dopant_percent": 6.8, "mostly_in_its_shell": "p", "on_the_replaced_atom_when_undoped_percent": 5.4}, "scattering_potential_for_holes_eV_ang3": 47.0}, "r²SCAN, a meta-GGA": {"k_mesh": "6×6×6, shifted off Γ", "spin": "It was run without spin.", "outcome": "Each dopant gives 1 free hole to the host's valence band, or 1.1×10²¹ cm⁻³.", "undoped_gap_eV": 1.469, "gap_change_eV": -0.046, "conduction_edge": {"shift_eV": 0.085, "weight_kept_percent": 100, "on_the_dopant_percent": 1.5}, "valence_edge": {"shift_eV": 0.13, "weight_kept_percent": 99, "on_the_dopant_percent": 6.1}, "next_valleys": [{"band": "conduction", "at": "L", "from_the_edge_when_undoped_eV": 0.229, "change_eV": -0.016}, {"band": "conduction", "at": "Γ", "from_the_edge_when_undoped_eV": 0.626, "change_eV": -0.052}], "free_holes": {"with_the_dopant": {"fermi_level_below_the_valence_edge_eV": 0.263, "fermi_level_below_the_conduction_edge_eV": 1.687, "optical_mass_in_electron_masses": 0.435, "unscreened_plasma_energy_eV": 1.84}, "undoped_in_a_uniform_background": {"gap_change_eV": 0.034, "fermi_level_below_the_valence_edge_eV": 0.271, "optical_mass_in_electron_masses": 0.44, "unscreened_plasma_energy_eV": 1.83}, "undoped_with_rigid_bands": {"fermi_level_below_the_valence_edge_eV": 0.272, "optical_mass_in_electron_masses": 0.437, "unscreened_plasma_energy_eV": 1.84, "states_at_the_fermi_level_per_eV_cm3": 6.2e+21}, "rigid_bands'_change_with_spin_orbit_coupling": {"fermi_level's_depth_eV": 0.159, "optical_mass_percent": 29}}, "band_at_the_fermi_surface": {"slope_over_the_undoped_band's": 1.0, "at_each_pair_of_k_points": [1.01, 1.01, 1.0, 1.0], "with_only_the_seven_nearest_put_down_to_the_array": 1.0, "with_the_array's_own_slowing": 0.98, "weight_kept_percent": 93, "on_the_dopant_percent": 7.6, "mostly_in_its_shell": "p", "on_the_replaced_atom_when_undoped_percent": 5.4}, "scattering_potential_for_holes_eV_ang3": 49.0}, "TASK, a meta-GGA made for band gaps": {"k_mesh": "6×6×6, shifted off Γ", "spin": "It was run without spin.", "outcome": "Each dopant gives 1 free hole to the host's valence band, or 1.1×10²¹ cm⁻³.", "undoped_gap_eV": 2.083, "gap_change_eV": -0.059, "conduction_edge": {"shift_eV": 0.089, "weight_kept_percent": 100, "on_the_dopant_percent": 1.6}, "valence_edge": {"shift_eV": 0.147, "weight_kept_percent": 98, "on_the_dopant_percent": 6.6}, "next_valleys": [{"band": "conduction", "at": "L", "from_the_edge_when_undoped_eV": 0.373, "change_eV": -0.014}, {"band": "conduction", "at": "Γ", "from_the_edge_when_undoped_eV": 0.956, "change_eV": -0.052}], "free_holes": {"with_the_dopant": {"fermi_level_below_the_valence_edge_eV": 0.272, "fermi_level_below_the_conduction_edge_eV": 2.297, "optical_mass_in_electron_masses": 0.429, "unscreened_plasma_energy_eV": 1.86}, "undoped_in_a_uniform_background": {"gap_change_eV": 0.039, "fermi_level_below_the_valence_edge_eV": 0.283, "optical_mass_in_electron_masses": 0.432, "unscreened_plasma_energy_eV": 1.85}, "undoped_with_rigid_bands": {"fermi_level_below_the_valence_edge_eV": 0.283, "optical_mass_in_electron_masses": 0.43, "unscreened_plasma_energy_eV": 1.85, "states_at_the_fermi_level_per_eV_cm3": 5.9e+21}}, "band_at_the_fermi_surface": {"slope_over_the_undoped_band's": 1.0, "at_each_pair_of_k_points": [1.01, 1.01, 1.0, 1.0], "with_only_the_seven_nearest_put_down_to_the_array": 1.0, "with_the_array's_own_slowing": 0.98, "weight_kept_percent": 93, "on_the_dopant_percent": 8.4, "mostly_in_its_shell": "p", "on_the_replaced_atom_when_undoped_percent": 5.4}, "scattering_potential_for_holes_eV_ang3": 56.0}, "LAK, a meta-GGA made for gaps and bonding": {"k_mesh": "6×6×6, shifted off Γ", "spin": "It was run without spin.", "outcome": "Each dopant gives 1 free hole to the host's valence band, or 1.1×10²¹ cm⁻³.", "undoped_gap_eV": 1.645, "gap_change_eV": -0.047, "conduction_edge": {"shift_eV": 0.089, "weight_kept_percent": 99, "on_the_dopant_percent": 1.4}, "valence_edge": {"shift_eV": 0.136, "weight_kept_percent": 99, "on_the_dopant_percent": 6.0}, "next_valleys": [{"band": "conduction", "at": "L", "from_the_edge_when_undoped_eV": 0.216, "change_eV": -0.016}, {"band": "conduction", "at": "Γ", "from_the_edge_when_undoped_eV": 0.705, "change_eV": -0.056}], "free_holes": {"with_the_dopant": {"fermi_level_below_the_valence_edge_eV": 0.272, "fermi_level_below_the_conduction_edge_eV": 1.87, "optical_mass_in_electron_masses": 0.439, "unscreened_plasma_energy_eV": 1.83}, "undoped_in_a_uniform_background": {"gap_change_eV": 0.028, "fermi_level_below_the_valence_edge_eV": 0.28, "optical_mass_in_electron_masses": 0.443, "unscreened_plasma_energy_eV": 1.83}, "undoped_with_rigid_bands": {"fermi_level_below_the_valence_edge_eV": 0.281, "optical_mass_in_electron_masses": 0.44, "unscreened_plasma_energy_eV": 1.83, "states_at_the_fermi_level_per_eV_cm3": 6.1e+21}}, "band_at_the_fermi_surface": {"slope_over_the_undoped_band's": 1.0, "at_each_pair_of_k_points": [1.01, 1.01, 1.0, 1.0], "with_only_the_seven_nearest_put_down_to_the_array": 1.0, "with_the_array's_own_slowing": 0.98, "weight_kept_percent": 94, "on_the_dopant_percent": 7.4, "mostly_in_its_shell": "p", "on_the_replaced_atom_when_undoped_percent": 5.3}, "scattering_potential_for_holes_eV_ang3": 49.0}, "agreement": "The methods agree on the number of free carriers. At the undoped lattice the gap narrows in HSE06, r²SCAN, TASK and LAK. Against the rigid bands', the optical mass changes by no more than 8% in HSE06, r²SCAN, TASK and LAK."}, "run_times": ["PBEsol relaxation of a doped cell in VASP, 6 runs (64 atoms): 175 to 661 s each on 8 vCPUs (AMD EPYC).", "r²SCAN relaxation of a doped cell in VASP, 2 runs (64 atoms): 301 to 2,587 s each on 32 vCPUs (AMD EPYC, Intel Xeon).", "r²SCAN relaxation of a doped cell in VASP (32 atoms): 270 s on 8 vCPUs (Intel Xeon).", "r²SCAN bands of the doped cell in VASP (32 atoms): 602 s on 16 vCPUs (AMD EPYC).", "r²SCAN stress of the doped cell in VASP (32 atoms): 663 s on 8 vCPUs (AMD EPYC).", "r²SCAN stress of the undoped cell in VASP (32 atoms): 386 s on 16 vCPUs (AMD EPYC).", "r²SCAN bands of the undoped cell in VASP (32 atoms): 261 s on 32 vCPUs (AMD EPYC).", "r²SCAN bands of the undoped cell with carriers in a uniform background in VASP (32 atoms): 324 s on 32 vCPUs (AMD EPYC).", "TASK bands of the doped cell in VASP (32 atoms): 492 s on 16 vCPUs (Intel Xeon).", "TASK bands of the undoped cell in VASP (32 atoms): 293 s on 32 vCPUs (Intel Xeon).", "TASK bands of the undoped cell with carriers in a uniform background in VASP (32 atoms): 271 s on 32 vCPUs (AMD EPYC).", "LAK bands of the doped cell in VASP (32 atoms): 471 s on 16 vCPUs (Intel Xeon).", "LAK bands of the undoped cell in VASP (32 atoms): 256 s on 32 vCPUs (Intel Xeon).", "LAK bands of the undoped cell with carriers in a uniform background in VASP (32 atoms): 285 s on 32 vCPUs (AMD EPYC).", "HSE06 bands of the doped cell in VASP (32 atoms): 734 s on 32 vCPUs (AMD EPYC).", "HSE06 bands of the undoped cell in VASP (32 atoms): 535 s on 32 vCPUs (AMD EPYC).", "HSE06 bands of the undoped cell with carriers in a uniform background in VASP (32 atoms): 494 s on 32 vCPUs (AMD EPYC)."]}